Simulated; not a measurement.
{"formula": "Li2O", "space_group": "Fm-3m", "property": "the elastic constants, and the bulk, shear and Young's moduli", "method": {"name": "small strains, starting from the crystal as relaxed in optB88-vdW", "program": "VASP 6.6.1", "run_in": "optB88-vdW", "as_run": ["VASP strained the relaxed crystal, in optB88-vdW."], "in_general": "The cell is strained slightly along each independent direction, its atoms are relaxed, and the elastic constants are read from the stresses, in the ground state's own method and magnetic order. The moduli are Hill's means for a dense polycrystal at 0 K. They say how a perfect crystal gives at first, and nothing of when it yields or breaks. Our DFT code, VASP or ABINIT gives the forces and stresses, and our own scripts fit the constants to them. Outside our DFT code they also relax the atoms, and they correct VASP's stress for its cutoff."}, "notes": ["VASP strained the relaxed crystal, in optB88-vdW."], "structure": {"cell": {"a": 4.6}, "sites": [["Li", "8c", 0.25, 0.25, 0.25], ["O", "4a", 0, 0, 0]], "relaxed_in": "optB88-vdW", "starting_structure": "a measured one from the Crystallography Open Database"}, "values": {"bulk_modulus_in_GPa": 83, "shear_modulus_in_GPa": 72, "Young's_modulus_in_GPa": 168}, "notes_on_the_results": {"notes": ["Elastic constants in GPa (atoms relaxed under strains of about 1%): C₁₁ = 208, C₁₂ = 20.1, C₄₄ = 60.5.", "A polycrystal, by Hill's mean: bulk modulus 82.9 GPa, shear modulus 72.3 GPa, Young's modulus 168 GPa, Poisson's ratio 0.16."]}, "run_times": {"this_calculation": ["The learned potential PET-OMat, finite-difference Hessian to precondition DFT's relaxation, 2 runs (3 atoms): 10 s each on 4 vCPUs (AMD EPYC).", "VASP, optB88-vdW relaxation in a fixed cell for the elastic constants, 2 runs (3 atoms, 9×9×9 k-mesh, 2 steps): 18 to 20 s each on 16 vCPUs (AMD EPYC).", "Together these used 11 vCPU-minutes."]}}